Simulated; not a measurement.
{"formula": "Ni3Pd2", "space_group": "R-3m", "property": "surface energy and work function", "of": {"face": "(0 1 -1 2)", "termination": "half a plane of Ni, with Ni at 0.48 Å and Pd at 0.93 Å beneath it as cut"}, "method": {"name": "r²SCAN on a slab", "program": "dft", "known_error": "In our r²SCAN tests on four faces of Fe and Ni, work functions were 0.25 to 1.0 eV too low, and Fe's mean surface energy matched measurement; other magnets' are untested."}, "notes": ["The slab was started in the crystal's magnetic order, and no other was tried at the face.", "The surface stress is rough: in our test on one face of a metal, it went from 0.8 to 1.9 N/m with the mesh and the thickness.", "The moments are sizes, for each element's outermost atoms, however deep those lie. Each is within a sphere whose radius is about 0.4 of its atom's shortest bond, so a change in that bond at the face changes the value by that alone.", "The cut leaves half of one plane on each side, and a face that ends in a whole plane can have very different values.", "The cut breaks 32.2 Ni–Ni (2.46 to 2.64 Å), 17.9 Pd–Pd (2.64 to 2.84 Å) and 7.2 Ni–Pd (2.60 Å) bonds per nm², for the two new faces together.", "The slab is bare and stoichiometric. A learned potential (PET-OMat) chose its cut and starting positions, from which r²SCAN relaxed it. A reconstruction may have been missed, and no other thickness was tried.", "The remaining notes are on the crystal's structure and ground state.", "r²SCAN can give a metal moments that are too large, or that the real one lacks, and can choose the wrong order."], "caution": "The crystal's structure or ground state is in some doubt; see the notes after the results.", "structure": {"cell": {"a": 2.64, "c": 31.405}, "sites": [["Ni", "3a", 0, 0, 0], ["Ni", "6c", 0, 0, 0.3949], ["Pd", "6c", 0, 0, 0.2048]], "relaxed_in": "r²SCAN", "starting_structure": "a calculated one from the Alexandria database", "slab": {"atoms": 50, "thickness_A": 11.3, "surface_cell": {"a": 2.64, "b": 21.16, "gamma": 90.0}}}, "values": {"surface_energy_J_per_m2": 1.73, "work_function_eV": 4.78, "tensile_surface_stress_averaged_over_directions_N_per_m": 1.8, "outer_atoms_move_out_from_slab_middle_A": {"Ni": -0.46}, "moment_within_spheres_of_topmost_atoms_μB": {"Ni": 0.91}, "their_moment_within_spheres_in_the_crystal_μB": {"Ni": 0.79}}, "ground_state": {"method": "r²SCAN", "program": "dft", "energy_above_hull_meV_per_atom": 77, "magnetic_order": "antiferromagnetic", "kind_of_order_is_decided_in_this_method": false}, "notes_on_the_results": {"notes": ["Another cut of this face gives 1.62 J/m².", "The remaining notes are on the crystal's structure and ground state.", "The magnetic order is undecided, since the lowest states are too close to rank with confidence."]}, "run_times": {"this_property": ["The learned potential PET-OMat, first guess at the structure, which DFT may not use (10 atoms): 8 s on 4 vCPUs (Intel Xeon).", "The learned potential PET-OMat, screening and relaxations of candidate slabs, 3 runs (at most 96 atoms): from 51 s (1 face) to 2.8 min (14 faces) on 16 vCPUs (AMD EPYC), summing to 4.5 min.", "r²SCAN relaxation in a fixed cell, 5 runs (spin-polarised, cell with vacuum): from 22 s (10 atoms, 196 k-points, 4 steps) to 34 min (50 atoms, 28 k-points, 11 steps) on 16 vCPUs (Intel Xeon), summing to 75 min.", "r²SCAN single point, 8 runs (spin-polarised): from 34 s (10 atoms, 441 k-points, cell with vacuum) to 11 min (50 atoms, 63 k-points, cell with vacuum) on 16 vCPUs (Intel Xeon), summing to 41 min.", "Together these used 32 vCPU-hours.", "These runs were for 5 cuts of its faces together."]}}